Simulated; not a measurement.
{"series": "A free film of a compound in the phase tetragonal (P4₂/nmc) with (101) faces, 6 layers of cations thick, at its crystal's own lattice, bare, doped with 1 × (1 Sr for the host's cation and 1 O vacancy) in the cell", "what_changes": "the compound", "about": "These values are gathered from the members' own records, and the series may have further members that aren't given here. A pair of members is compared in the methods that have both. The methods disagree on it if two put it in opposite orders, each by more than any stated margin, and it's otherwise too close to tell if one is within that margin. Signs are counted likewise. A percentage is null where the mean size is within the margin. Agreement between methods doesn't show that they're right.", "quantities": [{"quantity": "the segregation energy from the second to the top layer, in eV for each atom of the first-named dopant", "methods_and_checks": ["Single points, in VASP unless another code is named, on r²SCAN+rVV10 structures that the learned potential PET-MAD searched, at 0 K with static nuclei. One-shot HSE06 is HSE06's energy and levels on r²SCAN+rVV10's orbitals, without self-consistency. Each member is in the lowest form that was found to keep its phase and its dopants' depth, and their sites in those needn't be alike. r²SCAN+rVV10's segregation energies, against 4 estimated from annealed surfaces (Y in ZrO2 and Al2O3, Ca in MgO and Mg in Al2O3): 143% off on average (our mark is 50%), and 3 are too large in size; 4 of 4 have the right sign. This missed our marks. Their trends across dopants, and the solution energies, are unchecked. A search with twice the effort, from another seed, found a lower form, by over 0.05 eV a cell, in 3 of 35 of the dopants' depths that keep their phase. The largest gain was 1.05 eV a cell, or 70% of their mean solution energy."], "members": [{"member": "ZrO2", "note": "Its record lists doubts. With the dopants in the middle, the bonds of a face's layer change by 0.39 Å, though the film passes our mark, so the values that count from it include that rearrangement.", "r²SCAN+rVV10": -1.213, "r²SCAN": -1.136, "PBEsol": -1.072, "LDA": -1.175, "one-shot HSE06": -1.13}, {"member": "Hf0.5Zr0.5O2", "note": "Its record lists doubts. With the dopants in the middle, it was found to keep its phase only in another form than like films', far above one that doesn't, so no value here counts from there. With the dopants in the middle, the bonds of a face's layer change by 0.37 Å, though the film passes our mark, so the values that count from it include that rearrangement.", "r²SCAN+rVV10": -1.118, "r²SCAN": -1.069, "PBEsol": -1.001, "LDA": -1.056, "one-shot HSE06": -1.129}], "agreement": {"margin": 0.03, "all methods": {"on_each_member's_sign": {"agree": 2, "disagree": 0}, "on_each_pair's_order": {"agree": 0, "disagree": 0, "too_close_to_tell": 1}}, "r²SCAN against r²SCAN+rVV10": {"on_each_member's_sign": {"agree": 2, "disagree": 0}, "on_each_pair's_order": {"agree": 1, "disagree": 0}, "mean_difference": 0.063, "mean_absolute_difference_as_percent_of_the_mean_size": 5.4, "mean_absolute_difference_in_changes_between_members_as_percent_of_their_mean_size": 29.5}, "PBEsol against r²SCAN+rVV10": {"on_each_member's_sign": {"agree": 2, "disagree": 0}, "on_each_pair's_order": {"agree": 1, "disagree": 0}, "mean_difference": 0.129, "mean_absolute_difference_as_percent_of_the_mean_size": 11.1, "mean_absolute_difference_in_changes_between_members_as_percent_of_their_mean_size": 25.3}, "LDA against r²SCAN+rVV10": {"on_each_member's_sign": {"agree": 2, "disagree": 0}, "on_each_pair's_order": {"agree": 1, "disagree": 0}, "mean_difference": 0.05, "mean_absolute_difference_as_percent_of_the_mean_size": 4.3, "mean_absolute_difference_in_changes_between_members_as_percent_of_their_mean_size": 25.3}, "one-shot HSE06 against r²SCAN+rVV10": {"on_each_member's_sign": {"agree": 2, "disagree": 0}, "on_each_pair's_order": {"agree": 0, "disagree": 0, "too_close_to_tell": 1}, "mean_difference": 0.036, "mean_absolute_difference_as_percent_of_the_mean_size": 4.0, "mean_absolute_difference_in_changes_between_members_as_percent_of_their_mean_size": 98.9}}}, {"quantity": "the solution energy in the top layer, against the dopants' and the host's own compounds, in eV for each atom of the first-named dopant", "methods_and_checks": ["Single points, in VASP unless another code is named, on r²SCAN+rVV10 structures that the learned potential PET-MAD searched, at 0 K with static nuclei. One-shot HSE06 is HSE06's energy and levels on r²SCAN+rVV10's orbitals, without self-consistency. Each member is in the lowest form that was found to keep its phase and its dopants' depth, and their sites in those needn't be alike. r²SCAN+rVV10's segregation energies, against 4 estimated from annealed surfaces (Y in ZrO2 and Al2O3, Ca in MgO and Mg in Al2O3): 143% off on average (our mark is 50%), and 3 are too large in size; 4 of 4 have the right sign. This missed our marks. Their trends across dopants, and the solution energies, are unchecked. A search with twice the effort, from another seed, found a lower form, by over 0.05 eV a cell, in 3 of 35 of the dopants' depths that keep their phase. The largest gain was 1.05 eV a cell, or 70% of their mean solution energy."], "members": [{"member": "ZrO2", "note": "Its record lists doubts. With the dopants in the middle, the bonds of a face's layer change by 0.39 Å, though the film passes our mark, so the values that count from it include that rearrangement.", "r²SCAN+rVV10": -1.722, "r²SCAN": -1.767, "PBEsol": -1.745, "LDA": -1.77, "one-shot HSE06": -1.907}, {"member": "Hf0.5Zr0.5O2", "note": "Its record lists doubts. With the dopants in the middle, it was found to keep its phase only in another form than like films', far above one that doesn't, so no value here counts from there. With the dopants in the middle, the bonds of a face's layer change by 0.37 Å, though the film passes our mark, so the values that count from it include that rearrangement.", "r²SCAN+rVV10": -1.892, "r²SCAN": -1.972, "PBEsol": -1.874, "LDA": -1.885, "one-shot HSE06": -2.134}], "agreement": {"margin": 0.03, "all methods": {"on_each_member's_sign": {"agree": 2, "disagree": 0}, "on_each_pair's_order": {"agree": 1, "disagree": 0}}, "r²SCAN against r²SCAN+rVV10": {"on_each_member's_sign": {"agree": 2, "disagree": 0}, "on_each_pair's_order": {"agree": 1, "disagree": 0}, "mean_difference": -0.0625, "mean_absolute_difference_as_percent_of_the_mean_size": 3.5, "mean_absolute_difference_in_changes_between_members_as_percent_of_their_mean_size": 20.6}, "PBEsol against r²SCAN+rVV10": {"on_each_member's_sign": {"agree": 2, "disagree": 0}, "on_each_pair's_order": {"agree": 1, "disagree": 0}, "mean_difference": -0.0025, "mean_absolute_difference_as_percent_of_the_mean_size": 1.1, "mean_absolute_difference_in_changes_between_members_as_percent_of_their_mean_size": 24.1}, "LDA against r²SCAN+rVV10": {"on_each_member's_sign": {"agree": 2, "disagree": 0}, "on_each_pair's_order": {"agree": 1, "disagree": 0}, "mean_difference": -0.0205, "mean_absolute_difference_as_percent_of_the_mean_size": 1.5, "mean_absolute_difference_in_changes_between_members_as_percent_of_their_mean_size": 32.4}, "one-shot HSE06 against r²SCAN+rVV10": {"on_each_member's_sign": {"agree": 2, "disagree": 0}, "on_each_pair's_order": {"agree": 1, "disagree": 0}, "mean_difference": -0.214, "mean_absolute_difference_as_percent_of_the_mean_size": 11.8, "mean_absolute_difference_in_changes_between_members_as_percent_of_their_mean_size": 33.5}}}, {"quantity": "the change in the top's vacuum level over the bottom's, with the dopants in the top layer, in eV", "methods_and_checks": ["Single points, in VASP unless another code is named, on r²SCAN+rVV10 structures that the learned potential PET-MAD searched, at 0 K with static nuclei. One-shot HSE06 is HSE06's energy and levels on r²SCAN+rVV10's orbitals, without self-consistency. Each member is in the lowest form that was found to keep its phase and its dopants' depth, and their sites in those needn't be alike. It hasn't been checked against measurements. A search with twice the effort, from another seed, found a lower form, by over 0.05 eV a cell, in 3 of 35 of the dopants' depths that keep their phase. The largest gain was 1.05 eV a cell, or 70% of their mean solution energy. A doped film often has several nearly tied forms, and which is lowest can change the vacuum's step by 1 eV, or as much as its whole size."], "members": [{"member": "ZrO2", "note": "Its record lists doubts. With the dopants in the middle, the bonds of a face's layer change by 0.39 Å, though the film passes our mark, so the values that count from it include that rearrangement.", "r²SCAN+rVV10": -0.79, "r²SCAN": -0.79, "PBEsol": -0.78, "LDA": -0.78}, {"member": "Hf0.5Zr0.5O2", "note": "Its record lists doubts. With the dopants in the middle, it was found to keep its phase only in another form than like films', far above one that doesn't, so no value here counts from there. With the dopants in the middle, the bonds of a face's layer change by 0.37 Å, though the film passes our mark, so the values that count from it include that rearrangement.", "r²SCAN+rVV10": -0.26, "r²SCAN": -0.26, "PBEsol": -0.31, "LDA": -0.32}], "agreement": {"margin": 0.05, "all methods": {"on_each_member's_sign": {"agree": 2, "disagree": 0}, "on_each_pair's_order": {"agree": 1, "disagree": 0}}, "r²SCAN against r²SCAN+rVV10": {"on_each_member's_sign": {"agree": 2, "disagree": 0}, "on_each_pair's_order": {"agree": 1, "disagree": 0}, "mean_difference": 0.0, "mean_absolute_difference_as_percent_of_the_mean_size": 0.0, "mean_absolute_difference_in_changes_between_members_as_percent_of_their_mean_size": 0.0}, "PBEsol against r²SCAN+rVV10": {"on_each_member's_sign": {"agree": 2, "disagree": 0}, "on_each_pair's_order": {"agree": 1, "disagree": 0}, "mean_difference": -0.02, "mean_absolute_difference_as_percent_of_the_mean_size": 5.7, "mean_absolute_difference_in_changes_between_members_as_percent_of_their_mean_size": 11.3}, "LDA against r²SCAN+rVV10": {"on_each_member's_sign": {"agree": 2, "disagree": 0}, "on_each_pair's_order": {"agree": 1, "disagree": 0}, "mean_difference": -0.025, "mean_absolute_difference_as_percent_of_the_mean_size": 6.7, "mean_absolute_difference_in_changes_between_members_as_percent_of_their_mean_size": 13.2}}}]}